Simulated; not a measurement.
{"formula": "CuCl2", "space_group": "C2/m", "property": "relaxed structure and ground state", "method": {"name": "PBE", "program": "VASP 6.6.1", "in_general": "The crystal is relaxed with density functional theory in VASP, a plane-wave PAW code, using PBE, a GGA functional, with spin. DFT starts from a learned potential's guess (PET-MAD or PET-OMat) where that lies near the starting structure, and from the starting structure too where the guess goes far. A few collinear magnetic orders are tried wherever a moment survives, and the relaxation keeps the starting symmetry unless such an order lowers it. All this is at 0 K, for perfectly ordered crystals, without zero-point energy, spin–orbit coupling, a Hubbard U or long-range dispersion forces. VASP gives the energies, forces and stresses, and our own optimiser moves the atoms and the cell, with the stress corrected for the finite cutoff."}, "caution": "Some of these results are doubtful; see the notes after them.", "values": {"volume_Å3_per_atom": 27.94, "density_g_per_cm3": 2.66, "formation_energy_eV_per_atom": -0.557, "band_gap_eV": 0.69, "least_direct_gap_eV": 0.69, "magnetic_order": "antiferromagnetic", "net_spin_moment_μB_per_formula_unit": 0.0, "largest_atomic_spin_moment_μB": 0.47}, "structure": {"cell": {"a": 7.927, "b": 3.301, "c": 7.944, "beta": 126.24}, "sites": [["Cu", "2a", 0, 0, 0], ["Cl", "4i", 0.2772, 0, 0.7869]], "relaxed_in": "PBE", "starting_structure": "a measured one from the Crystallography Open Database", "before_relaxation": {"space_group": "C2/m", "cell": {"a": 6.904, "b": 3.299, "c": 6.635, "beta": 119.5}, "sites": [["Cu", "2a", 0, 0, 0], ["Cl", "4i", 0.2754, 0, 0.7706]]}}, "measured": ["Measured at an unlisted temperature: a = 6.904 Å, b = 3.299 Å, c = 6.635 Å and β = 119.50° (Burns and Hawthorne, American Mineralogist 78, 187, 1993; COD 9001506). The relaxed volume is 27.5% larger. In the measured cell, the relaxed fractional coordinates put every atom within 0.11 Å of its measured place."], "notes_on_the_results": {"notes": ["Relaxed CuCl₂: space group C2/m, 3 atoms in the primitive cell, 27.94 Å³ per atom, 2.66 g/cm³", "Neighbours: Cu has 4 Cl at 2.27 Å [CuCl₄ square, angles 87 to 93°]. Cl has 2 Cu at 2.27 Å (93° apart). The shortest Cu–Cu distance is 3.30 Å.", "The strongest bonds, judged by their lengths, form chains, and the shortest contact between those is Cu–Cl at 3.48 Å.", "Formation energy: −0.557 eV per atom, from fcc Cu (space group Fm-3m) and Cl₂ molecules.", "Magnetism: antiferromagnetic, with no net moment. Spins are opposed in half of the Cu–Cu pairs at 3.30 Å and in 3/4 at 4.29 Å. The moments within atomic spheres, whose radii are about 0.4 of each atom's shortest bond and so grow with it, are Cu ±0.47; Cl ±0.16 and 0.00 μB.", "This is the lowest state found from 20 collinear starts. On one structure close to the final one, rougher runs with fewer k-points give the states these energies in meV per Cu, by the share of Cu–Cu pairs that are opposed: this order (half at 3.30 Å, 3/4 at 4.29 Å and 1/4 at 6.66 Å), −31; none at 3.30 Å, all at 4.29 Å and none at 6.66 Å, −3.7; none at 3.30 Å, none at 4.29 Å and all at 6.66 Å, −3.5; parallel, 0; all at 3.30 Å, half at 4.29 Å and half at 6.66 Å, +9.2. With each relaxed and with the full k-points, this state lies 29 meV per Cu below parallel spins. The list leaves out further states, from +0.3 up.", "Band gap (PBE): 0.69 eV, direct. That is in the zone of the magnetic cell, which is 4 times as large as the crystal's primitive cell and folds its bands."], "on_the_method": {"caveats": ["Its layers, chains or molecules are all but unbound in this functional, so its volume probably depends on where the relaxation stopped."]}}, "run_times": {"this_calculation": ["VASP, PBE single point, 30 runs: from 6 s (3 atoms, 120 k-points, light settings) to 89 s (12 atoms, 48 k-points, spin-polarised, light settings) on 16 vCPUs, summing to 14 min.", "The learned potential PET-OMat, finite-difference Hessian to precondition DFT's relaxation, 6 runs: from 6 s (3 atoms) to 9 s (12 atoms) on 4 vCPUs, summing to 41 s.", "VASP, PBE relaxation, 6 runs (spin-polarised): from 55 s (3 atoms, 288 k-points, 3 steps) to 17 min (12 atoms, 40 k-points, 8 steps) on 16 vCPUs, summing to 37 min.", "VASP, PBE single point with band energies (12 atoms, 72 k-points, bands at 338 k-points, spin-polarised): 12 min on 16 vCPUs (AMD EPYC).", "Together these used 17 vCPU-hours."]}}